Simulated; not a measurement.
{"formula": "BaGdNiFeO5", "space_group": "P4mm", "property": "effective masses", "method": {"name": "r²SCAN+U without spin–orbit coupling or phonons, as the bare bands' conductivity masses, averaged over each edge's carriers at 300 K", "program": "The DFT code and BoltzTraP2 26.3.1", "known_error": "We have no test on magnets, whose masses depend strongly on the functional and the U."}, "notes": ["A carrier's mass is the harmonic mean over directions.", "The distance to the next band is the least at one k-point, among the states within 0.1 eV of the edge.", "The masses are averaged over magnetic domains.", "Spin–orbit coupling on its heavy atoms can change the masses markedly.", "The moments are held in their order, which a real crystal may have lost at 300 K. Another order, even of nearly the same energy, can halve or double a heavy mass.", "These masses can depend strongly on the U, and with the same U two codes differed by a quarter in one of our tests. Real carriers in such a crystal may hop as small polarons, which are left out.", "The remaining notes are on the crystal's structure and ground state.", "In our tests on oxides, the gap in r²SCAN with a U missed measured ones by 0.5 eV on average, and was about as often too wide as too narrow.", "r²SCAN+U can choose the wrong magnetic order, or give one to a crystal that really has none."], "caution": "Some of these results are doubtful; see the notes after them.", "structure": {"cell": {"a": 3.928, "c": 7.548}, "sites": [["Ba", "1a", 0, 0, 0], ["Gd", "1a", 0, 0, 0.47], ["Ni", "1b", 0.5, 0.5, 0.2398], ["Fe", "1b", 0.5, 0.5, 0.7266], ["O", "1b", 0.5, 0.5, 0.9727], ["O", "2c", 0.5, 0, 0.2875], ["O", "2c", 0.5, 0, 0.6693]], "relaxed_in": "r²SCAN+U (U = 2.4 eV on Ni and 2.5 eV on Fe)", "starting_structure": "a calculated one from the Open Quantum Materials Database"}, "values": {"electron_mass_mₑ": 1.0, "electron_masses_by_direction_mₑ": {"in the ab plane": 1.3, "along c": 0.73}, "electron_density_of_states_mass_mₑ": 1.0, "effective_density_of_conduction_states_at_300_K_per_cm3": 2.7e+19, "distance_to_the_next_conduction_band_of_its_spin_eV": 0.46, "hole_mass_mₑ": 1.1, "hole_masses_by_direction_mₑ": {"in the ab plane": 0.73, "along c": 37}, "hole_density_of_states_mass_mₑ": 2.8, "effective_density_of_valence_states_at_300_K_per_cm3": 1.2e+20, "distance_to_the_next_valence_band_of_its_spin_eV": 1.06}, "ground_state": {"method": "r²SCAN+U", "program": "dft", "energy_above_hull_meV_per_atom": 33, "magnetic_order": "antiferromagnetic"}, "notes_on_the_results": {"notes": ["The gap of these bands, 1.28 eV, is well under HSE06's, 2.19, but HSE06 can overstate the gaps of such compounds, so either may be the nearer.", "The magnetic cell is twice as large as the crystal's primitive cell. That folds the bands, so the next band can be the same one, brought from another wavevector."]}, "run_times": {"this_property": ["r²SCAN+U single point with band energies, 6 runs (18 atoms, 200 k-points, spin-polarised): from 28 s (bands at 51 k-points) to 1.9 min (bands at 320 k-points) on 16 vCPUs (Intel Xeon), summing to 6.8 min.", "BoltzTraP2, band interpolation and Boltzmann transport (18 atoms, 4 bands, 546 irreducible k-points): 13 s on 4 vCPUs (Intel Xeon).", "Together these used 1.8 vCPU-hours."]}}